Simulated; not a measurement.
{"formula": "Sr2ScPt4Zn3", "space_group": "P-4m2", "property": "electric field gradients and quadrupole couplings", "method": {"name": "r²SCAN", "program": "dft", "known_error": "These runs use's own PAW data, which differ from the ground state's."}, "notes": ["The gradients are for atoms at rest. Vzz is the tensor's principal value of largest size. A coupling is the size of eQVzz/h, for the isotope's tabulated quadrupole moment Q (Stone, IAEA, INDC(NDS)-0833, 2021). A site's number counts its element's sites in the structure's order.", "Spin–orbit coupling is left out, which can move the gradients at and beside Pt. In our tests it moved some heavy elements' by next to nothing, and Bi's in Bi₂Se₃ by over half."], "caution": "Some of these results are doubtful; see the notes after them.", "values": {"sites": {"Sr": {"Vzz_1e21_V_per_m2": 0.75, "asymmetry": 0.9, "isotope": "87Sr", "quadrupole_coupling_size_MHz": 5.51, "highest_NQR_line_MHz": 0.855}, "Sc": {"Vzz_1e21_V_per_m2": 1.86, "asymmetry": 0.0, "isotope": "45Sc", "quadrupole_coupling_size_MHz": 9.9, "highest_NQR_line_MHz": 2.12}, "Pt1": {"Vzz_1e21_V_per_m2": 21.5, "asymmetry": 0.0, "Vzz_axis": "along c"}, "Pt2": {"Vzz_1e21_V_per_m2": 21.1, "asymmetry": 0.0, "Vzz_axis": "along c"}, "Pt3": {"Vzz_1e21_V_per_m2": -28.6, "asymmetry": 0.81, "Vzz_axis": "along c (towards a neighbouring Zn)"}, "Zn1": {"Vzz_1e21_V_per_m2": 2.17, "asymmetry": 0.0, "isotope": "67Zn", "quadrupole_coupling_size_MHz": 6.39, "highest_NQR_line_MHz": 1.92}, "Zn2": {"Vzz_1e21_V_per_m2": -4.65, "asymmetry": 0.03, "isotope": "67Zn", "quadrupole_coupling_size_MHz": 13.7, "highest_NQR_line_MHz": 4.12}}}, "structure": {"cell": {"a": 4.243, "c": 11.19}, "sites": [["Sr", "2g", 0, 0.5, 0.2698], ["Sc", "1a", 0, 0, 0], ["Pt", "1c", 0.5, 0.5, 0.5], ["Pt", "1d", 0, 0, 0.5], ["Pt", "2g", 0, 0.5, 0.8561], ["Zn", "1b", 0.5, 0.5, 0], ["Zn", "2g", 0, 0.5, 0.6258]], "relaxed_in": "r²SCAN", "starting_structure": "a calculated one from the Alexandria database"}, "ground_state": {"method": "r²SCAN", "program": "dft", "energy_above_hull_meV_per_atom": 47, "magnetic_order": "none"}, "notes_on_the_results": {"notes": ["By Löwdin's projections in the DFT code, Pt1's d orbitals hold 9.26 electrons, and dxy + dx²−y² − (dxz + dyz)/2 − dz² is −0.07, with z along the axis of Vzz; Pt2's d orbitals hold 9.25 electrons, and dxy + dx²−y² − (dxz + dyz)/2 − dz² is −0.07, with z along the axis of Vzz; Pt3's d orbitals hold 9.20 electrons, and dxy + dx²−y² − (dxz + dyz)/2 − dz² is +0.05, with z along the axis of Vzz. These counts move charge from anions to cations, so they compare only between sites with like neighbours, and to about 0.03 electron. A positive imbalance makes Vzz more positive, but uneven p orbitals, which aren't counted, often outweigh it.", "The gradient at Pt1, Pt2 and Pt3 is what is left of large parts that cancel.", "At Sr, Sc, Zn1 and Zn2, a coarser mesh of k-points may change the gradient by up to a quarter, or by 0.04 × 10²¹ V/m² where it is small.", "We haven't compared a gradient at Pt1, Pt2 and Pt3 with measurement, so the known error doesn't cover it.", "Where the asymmetry is near 1, Vzz's sign and axis say little."]}, "run_times": {"this_property": ["r²SCAN single point with electric field gradients (10 atoms, 1,960 k-points): 2.2 min on 4 vCPUs (Intel Xeon).", "r²SCAN single point with electric field gradients on a coarser k-mesh as a check (10 atoms, 968 k-points): 99 s on 4 vCPUs (Intel Xeon).", "r²SCAN single point (10 atoms, 432 k-points): 43 s on 4 vCPUs (AMD EPYC).", "Together these used 18 vCPU-minutes."]}}